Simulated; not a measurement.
{"formula": "AlN", "space_group": "P6_3mc", "property": "point defect", "of": {"defect": "Pd on Al's site"}, "method": {"name": "DD-RSH-CAM supercell at one k-point, with the atoms relaxed from where r²SCAN left them after a search in PBEsol, and corrected for its size, with r²SCAN's changes of energy in a larger supercell of 156 atoms", "program": "VASP 6.6.1, with our DFT code for the band gap and the permittivities, and pydefect 0.10.1 for the correction", "known_error": "Only four levels of V to Ni in semiconductors were checked, which were 0.5 eV from measured ones on average and up to 1.2; those tests had no larger supercell, no relaxation in the hybrid and no 4d or 5d guest. This method failed a later check on impurities of many sorts, though it would have passed without the cases in Ge. It missed 6 of 24 measured levels, and we allowed at most a fifth. With each missed one put at a band edge, it was off by 19% of the gap on average, and a guess of mid-gap by 28%. That leaves out 82 more, which it hadn't settled or hadn't been run for. Of the 17 in hosts other than Ge it missed 3, and was off by 14%, against that guess's 25%."}, "notes": ["Charges from +3 to −3 were calculated, in a supercell of 64 atoms whose images lie 9.6 Å apart. There, at one mean-value k-point, away from Γ, VASP relaxed 30 defect structures with PBEsol, and then, with r²SCAN, the best at each charge that the defect held. A relaxation stops, often at its first step in the second functional, once it is predicted to gain under 4 meV more in the first or 8 meV in the second, and that gain is counted. One that runs out of steps may have up to 50 meV left. The size correction (after Kumagai and Oba) uses a static permittivity of 7.7 to 9.1 by axis.", "Where Pd has a partly filled d or f shell, its levels are less sure, since its starting structures and spins come from semilocal functionals, and a hybrid too can misplace such a shell.", "Each charge's spin was chosen at a k-point that splits degenerate levels, and in PBEsol unless another came close there, so a higher one may be the true one. Only the nearest neighbours are listed, so longer bonds may be left out.", "The remaining notes are on the crystal's structure and ground state.", "The gap in r²SCAN is typically 20 to 30% too narrow, by our tests."], "caution": "The crystal's structure or ground state is in some doubt; see the notes after the results.", "values": {"host_band_gap_eV": 6.47, "stable_charges": [2, 1, 0, -1, -2, -3], "transition_levels": [{"charges": "+2/+1", "above_valence_band_eV": 0.53, "below_conduction_band_eV": 5.94}, {"charges": "+1/0", "above_valence_band_eV": 1.46, "below_conduction_band_eV": 5.01}, {"charges": "0/-1", "above_valence_band_eV": 3.02, "below_conduction_band_eV": 3.45}, {"charges": "-1/-2", "above_valence_band_eV": 4.22, "below_conduction_band_eV": 2.26}, {"charges": "-2/-3", "above_valence_band_eV": 5.25, "below_conduction_band_eV": 1.22}], "capture_of_a_carrier": {"charge_before": 0, "captures": "electron", "zero_phonon_line_eV": 3.45, "relaxation_energy_eV": 0.62, "mean_phonon_energy_meV": 87, "huang_rhys_factor": 7.2, "classical_barrier_to_nonradiative_capture_eV": 3.23, "emission_peak_if_radiative_eV": 2.83, "emission_width_at_300_K_eV": 0.57}}, "structure": {"cell": {"a": 3.107, "c": 4.979}, "sites": [["Al", "2b", "1/3", "2/3", 0], ["N", "2b", "1/3", "2/3", 0.3816]], "relaxed_in": "r²SCAN", "starting_structure": "a measured one from the Crystallography Open Database"}, "ground_state": {"method": "r²SCAN", "program": "our DFT code", "energy_above_hull_meV_per_atom": 0, "magnetic_order": "none"}, "notes_on_the_results": {"notes": ["VASP then relaxed the perfect cell and seven of the defect's structures in DD-RSH-CAM, on the same lattice. The perfect cell's atoms hardly moved. The valence-band top is the perfect cell's highest level, moved by r²SCAN's step from its k-point to the true top, and the gap of 6.5 eV is DD-RSH-CAM's by our DFT code. DD-RSH-CAM's share of exact exchange falls from 100% at short range to 24% at long range, which is the inverse of the crystal's electronic permittivity, and is half way between at 0.3 Å.", "With r²SCAN, VASP also relaxed the states that are stable or nearly so in a larger supercell, of 156 atoms whose images lie 12.3 Å apart, and corrected them likewise. That changed their energies by −0.14 eV at +3, −0.01 eV at +2, −0.04 eV at +1, +0.01 eV at 0, +0.02 eV at −1, +0.02 eV at −2 and +0.04 eV at −3. DD-RSH-CAM wasn't run in that cell, and its energies at those charges are given the same changes.", "As the Fermi level rises through the gap, the defect's charge goes from +2 to +1, then 0, then −1, then −2, then −3. (+2/+1) lies 0.53 eV above the valence-band top and 5.94 eV below the conduction-band bottom. (+1/0) lies 1.46 eV above the valence-band top and 5.01 eV below the conduction-band bottom. (0/−1) lies 3.02 eV above the valence-band top and 3.45 eV below the conduction-band bottom. (−1/−2) lies 4.22 eV above the valence-band top and 2.26 eV below the conduction-band bottom. (−2/−3) lies 5.25 eV above the valence-band top and 1.22 eV below the conduction-band bottom.", "Counting from the valence-band top, the study from r²SCAN's energies, in HSE06's gap of 5.6 eV, has (+2/+1) at 0.50 eV; (+1/0) at 1.45 eV; (0/−1) at 2.80 eV; (−1/−2) at 3.77 eV; (−2/−3) at 4.47 eV. That puts (+2/+1) 5.10 eV, (+1/0) 4.15 eV, (0/−1) 2.80 eV, (−1/−2) 1.83 eV and (−2/−3) 1.13 eV below HSE06's conduction-band bottom.", "At a charge of −1, with two unpaired electrons and 70% of the atoms' spin on one Pd, it has 4 N at 2.12 to 2.17 Å, where Al had 4 N at 1.89 Å. At a charge of −2, with one unpaired electron and 82% of the atoms' spin on one Pd, it has 4 N at 2.17 to 2.37 Å, where Al had 4 N at 1.89 Å. At a charge of 0, with three unpaired electrons and 56% of the atoms' spin on one Pd, it has 4 N at 2.07 Å, where Al had 4 N at 1.89 Å. At a charge of −3, it has 4 N at 2.18 to 2.39 Å, where Al had 4 N at 1.89 Å, and lies 0.4 Å off the site. At a charge of +1, with two unpaired electrons and 44% of the atoms' spin on one Pd, it has 4 N at 1.98 to 2.05 Å, where Al had 4 N at 1.89 Å.", "The defect's own relaxation in DD-RSH-CAM gained 0.06 eV at +3, 0.05 eV at +2, 0.01 eV at +1, 0.01 eV at 0, 0.02 eV at −1, 0.04 eV at −2 and 0.01 eV at −3.", "At a charge of 0 the defect can capture an electron from the conduction-band bottom, which frees 3.45 eV. The atoms then move, by 0.9 amu^½ Å in mass-weighted distance, and give 0.62 eV to phonons, so the emission peaks at 2.83 eV. Of that relaxation, 0.27 eV is the correction for the cell's size, mostly for the ions' polarisation beyond it. The motion and its forces are only those within the cell. By the forces that set off that motion, the phonons' mean energy is 87 meV, and so the Huang–Rhys factor is 7.2. That makes the band 0.55 eV wide at half its height in the cold, and 0.57 eV at 300 K. The two states' parabolas cross 3.2 eV up, which is the classical barrier to capture without light. Any error in DD-RSH-CAM's gap passes into these energies. Stiff modes rule the phonons' mean energy, so the Huang–Rhys factor is a lower bound. This isn't the light of a transition within Pd's own d or f shells, which wasn't calculated. This hybrid's light wasn't checked against measurement.", "The functionals r²SCAN, HSE06 and DD-RSH-CAM agree that this defect can turn positive (a donor level) or negative (an acceptor level), and that it is stable at a charge of +2, +1, 0, −1, −2 and −3. A level counts here however deep it is, and needn't dope the crystal. Of the levels that can be compared, (+2/+1) differs most: r²SCAN, HSE06 and DD-RSH-CAM put it 9%, 3% and 8% of the way up their gaps, and differ by 6% of the gap. These results aren't independent: each hybrid starts from r²SCAN's structures and spins and tries no other charge, and r²SCAN takes HSE06's band edges.", "Across a series of dopants on Al's site in this crystal, r²SCAN, HSE06 and DD-RSH-CAM mostly agree on the trend of the levels that all three give as values. Among 11 dopants, 52 pairs of those levels have the same charges and lie at least 5% of the gap apart in some functional, and all three put 49 of these pairs in the same order. That leaves out any level that one of them doesn't settle, on which they may agree less. On whether a dopant can turn positive, negative, both or neither anywhere in the gap, they agree for 10 of the 13 whose stable charges all three give.", "The remaining notes are on the crystal's structure and ground state.", "Only estimates put some other structures of this formula higher, so one may still be lower. They rest partly on a stored DFT result in our DFT code's r²SCAN, and partly on structures that a learned potential relaxed, and DFT didn't."]}, "run_times": {"this_property": ["Our DFT code, r²SCAN DFPT permittivity and Born charges with their ground state (4 atoms, 320 k-points, further k-points of its own for the field's response): 12 s on 4 vCPUs (Intel Xeon).", "Our DFT code, RPA@r²SCAN dielectric matrix at one q-point with its ground state (4 atoms, 18 k-points, 374 empty bands, 150 eV screening cutoff): 3 s on 4 vCPUs (AMD EPYC).", "Our DFT code, DD-RSH-CAM single point (4 atoms, 144 k-points): 3 s on 16 vCPUs (AMD EPYC).", "Our DFT code, r²SCAN single point (4 atoms, 320 k-points): 4 s on 4 vCPUs (AMD EPYC).", "Our DFT code, HSE06 single point (4 atoms, 144 k-points): 3 s on 16 vCPUs (AMD EPYC).", "Our DFT code, r²SCAN single point with band energies (4 atoms, 600 k-points, bands at 4 k-points): 4 s on 4 vCPUs (AMD EPYC).", "Our DFT code, r²SCAN DFPT Γ-point phonons, permittivity and Born charges with their ground state (4 atoms, 320 k-points, further k-points of its own for the field's response): 8 s on 4 vCPUs (Intel Xeon).", "pydefect, finite-size charge corrections, 46 runs: 1 to 4 s each on 4 vCPUs (AMD EPYC), summing to 2.0 min.", "Its runs, timed or not, include those on the perfect crystal, and the semilocal search for the defect's structures."]}}